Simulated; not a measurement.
{"formula": "Ag3Ti3S8", "space_group": "R-3m", "property": "relaxed structure and formation energy", "method": {"name": "r²SCAN", "program": "dft", "known_error": "On compounds other than oxides and halides in our tests, it missed measured formation enthalpies by 0.06 eV per atom and volumes by 1.6% on average. Its competing phases and elements may have used any of our builds. Put on one zero, their energies agreed within 0.13 meV per atom in nine of ten, but about one magnetic run in fifty ended in another state."}, "notes": ["A learned potential took the relaxation's first steps, and DFT finished it. No distortion of lower symmetry was looked for, except any that an order of spins or orbitals brings, so the crystal may be unstable against one.", "The hull is built from a list of measured and predicted phases of these elements, in the same method. Most of those were relaxed by a learned potential and then loosely by DFT, which in a few left the potential's cell as it was.", "In our tests the cohesive energies of 22 transition metals missed by 0.4 eV per atom on average, and a compound carries its elements' errors in proportion.", "The states at the Fermi level are averaged over about 0.1 eV.", "A label such as Ag1 counts that element's sites, in the structure's order.", "The formation energy is relative to fcc Ag, ω-Ti (lower in r²SCAN than its usual form) and orthorhombic S₈.", "Our list of phases has no other structure of this formula, so none was compared."], "caution": "Some of these results are doubtful; see the notes after them.", "structure": {"cell": {"a": 7.186, "c": 18.863}, "sites": [["Ag", "3a", 0, 0, 0], ["Ag", "6c", 0, 0, 0.371], ["Ti", "9d", 0.5, 0, 0.5], ["S", "6c", 0, 0, 0.2394], ["S", "18h", 0.1544, 0.8456, 0.0948]], "relaxed_in": "r²SCAN", "before_relaxation": {"source": "a calculated one from the Alexandria database", "space_group": "R-3m", "cell": {"a": 7.198, "c": 19.054}, "sites": [["Ag", "3a", 0, 0, 0], ["Ag", "6c", 0, 0, 0.3706], ["Ti", "9d", 0.5, 0, 0.5], ["S", "6c", 0, 0, 0.2392], ["S", "18h", 0.1542, 0.8458, 0.0952]]}}, "values": {"formation_energy_eV_per_atom": -0.969, "energy_above_hull_meV_per_atom": 35, "cohesive_energy_eV_per_atom": 4.28, "band_gap_eV": 0.0, "states_at_fermi_level_per_eV_per_atom": 0.34, "unenhanced_sommerfeld_coefficient_mJ_per_K2_per_mol_of_atoms": 0.8, "density_g_per_cm3": 4.27, "volume_Å3_per_atom": 20.08, "magnetic_order": "none", "dimensions_of_bonding": 3, "is_polar": false, "nearest_neighbours_Å": {"Ti–S": 2.42, "Ag–S": 2.47}, "neighbours": {"Ag1": "6 S at 2.62 Å [AgS₆ octahedron, angles 79 to 101°]", "Ag2": "4 S (3 at 2.47 and 1 at 2.48 Å) [AgS₄ tetrahedron, angles 102 to 116°]", "Ti": "6 S (4 at 2.42 and 2 at 2.49 Å) [TiS₆ octahedron, angles 86 to 94°]", "S1": "1 Ag at 2.48 Å and 3 Ti at 2.49 Å", "S2": "2 Ti at 2.42 Å and 2 Ag at 2.47 and 2.62 Å"}, "shortest_distances_of_other_pairs_Å": {"Ti–Ti": 3.59, "Ag–Ti": 3.77}, "lowest_mixture_of_other_formulas": [{"formula": "TiS2", "space_group": "P-3m1", "share_of_atoms": 0.643, "formation_energy_eV_per_atom": -1.498, "structure_is_from": "the Materials Project"}, {"formula": "Ag2S", "space_group": "Cmcm", "share_of_atoms": 0.286, "formation_energy_eV_per_atom": -0.125, "structure_is_from": "the Materials Project"}, {"formula": "AgS2", "space_group": "Pa-3", "share_of_atoms": 0.071, "formation_energy_eV_per_atom": -0.08, "structure_is_by_analogy": true}], "energy_above_that_mixture_meV_per_atom": 35}, "notes_on_the_results": {"notes": ["In a separate calculation of its elastic constants at 0 K, a strain lowered the structure's energy, so it came out mechanically unstable. These values are for it undistorted.", "Through its 6 S, Ag1 shares edges with 6 Ti, and corners with 6 Ag (Ag–S–Ag 111°). Through its 4 S, Ag2 shares corners with 3 Ag (Ag–S–Ag 111°) and 9 Ti. Through its 6 S, Ti shares edges with 2 Ag and 4 Ti, and corners with 6 Ag.", "No lower state came from starting with parallel spins."]}, "run_times": {"relaxation_and_ground_state": ["The learned potential PET-MAD, first guess at the structure, which DFT may not use (14 atoms): 15 s on 4 vCPUs (AMD EPYC).", "r²SCAN single point, 5 runs (14 atoms): from 10 s (5×5×5 k-mesh, light settings) to 18 s (7×7×7 k-mesh) on 4 vCPUs (AMD EPYC), summing to 80 s.", "r²SCAN relaxation (14 atoms, 5×5×5 k-mesh, 6 steps): 12 s on 16 vCPUs (AMD EPYC).", "r²SCAN single point with band energies (14 atoms, 196 k-points, bands at 101 k-points): 16 s on 16 vCPUs (AMD EPYC).", "Together these used 14 vCPU-minutes."]}}